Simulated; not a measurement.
{"formula": "NaMnVCl6", "space_group": "P-31c", "property": "band gap", "method": {"name": "HSE06, without phonons or spin–orbit coupling", "program": "dft", "known_error": "In our tests on 44 magnetic insulators of 3d metals, HSE06 missed the measured gap, mostly an edge of absorption, by 0.7 eV on average, and was usually too wide."}, "notes": ["The least direct gap is taken within one spin.", "HSE06's band edges were sought on its k-mesh, at points where the ground state's bands lie at or near their edges, and where its own levels pointed to a narrower gap. So a place that symmetry doesn't fix is usually taken from those bands, and is only rough.", "Excitations within a partly filled d shell can absorb light far below this gap.", "Coordinates of k are in the reciprocal axes of the conventional cell.", "The remaining notes are on the crystal's structure and ground state.", "r²SCAN+U can choose the wrong magnetic order, or give one to a crystal that really has none."], "caution": "The crystal's structure or ground state is in some doubt; see the notes after the results.", "values": {"band_gap_eV": 2.5, "gap_type": "indirect", "valence_top_at": "near k = (0.67, −0.33, 0.08)", "conduction_bottom_at": "Γ", "least_direct_gap_eV": 2.61, "least_direct_gap_at": "Γ", "sizes_of_the_largest_moments_within_atomic_spheres_μB": {"Mn": 4.51, "V": 1.77}}, "structure": {"cell": {"a": 6.378, "c": 12.108}, "sites": [["Na", "2b", 0, 0, 0], ["Mn", "2c", "1/3", "2/3", 0.25], ["V", "2d", "2/3", "1/3", 0.25], ["Cl", "12i", 0.0167, 0.366, 0.6367]], "relaxed_in": "r²SCAN+U (U = 1.7 eV on Mn and 1 eV on V)", "starting_structure": "a calculated one from the Alexandria database"}, "ground_state": {"method": "r²SCAN+U", "program": "dft", "energy_above_hull_meV_per_atom": 0, "band_gap_eV": 1.23, "magnetic_order": "ferromagnetic", "kind_of_order_is_decided_in_this_method": false}, "notes_on_the_results": {"notes": ["Both edges belong to the majority spin.", "The remaining notes are on the crystal's structure and ground state.", "The magnetic order is undecided, since the lowest states are too close to rank with confidence.", "The gap depends on the order: in r²SCAN+U and on the same k-points, another state, with opposed spins and no net moment, has a gap that is 0.09 eV wider."]}, "run_times": {"this_property": ["HSE06 single point with band energies (18 atoms, 32 k-points, bands at 3 k-points, spin-polarised): 3.2 min on 16 vCPUs (Intel Xeon)."]}}